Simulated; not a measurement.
{"title": "A matched pair for the selective deposition of HfO₂: HfCp(NMe₂)₃, with iPrOH as the inhibitor, on Cu(111) and on HfO₂", "precursor": "HfCp(NMe₂)₃ [(cyclopentadienyl)tris(dimethylamido)hafnium]", "inhibitor": "iPrOH [isopropanol]", "co-reactant": "H₂O [water]", "series": ["Selective deposition: HfCp(NMe₂)₃ [(cyclopentadienyl)tris(dimethylamido)hafnium], after each inhibitor, on two surfaces. The first is bare Cu(111), and the second is amorphous HfO₂ with 6.7 OH per nm²"], "method": "Plane-wave PAW DFT, on periodic slabs. Learned potentials quenched any glass and proposed the poses and paths, and r²SCAN+rVV10 refined the lowest, so it gives the structures, bond lengths and charges. The other functionals' energies are single points on those structures, with hybrids only where the slab has a gap. A lower pose or path may exist, and only a few sorts of first reaction were searched. On a layer those were up to three sorts at what is left of the surface, and one attack on the inhibitor.", "known_errors": "Such calculations failed our test of whether they predict a measured selectivity. A kinetic rule, which we fixed beforehand, turned their energies into a call of growth on one surface, on the other, or with no selectivity. It was right for 22 of 50 published cases (44%), where always saying “no selectivity” is right for 25. Of the 25 selective cases it got 6 and had 3 backwards, and it called 9 of the other 25 selective. Where all the functionals agreed it was right for 19 of 38. On 24 further cases it got 11, as does that same guess. This tests the slabs, the energies and that rule together, and says nothing of any one energy's accuracy. The simpler comparisons of rates that are given here weren't tested themselves, and neither they nor the methods' agreement should be read as a forecast of whether or where a film grows. Each surface is one small, ideal patch, which is taken to stay as it is. A rate is that of the most reactive site that was found, however scarce, so a face with few such sites can seem as reactive as one with many. Steps, grain boundaries, dirt, later reactions, the precursor's decomposition in the gas and the growth of nuclei are left out, so a ratio of first steps' rates isn't a film's selectivity. This method's transition states missed our check against measurements: r²SCAN+rVV10 put 18 of 19, mostly of small molecules on silicon and metals, lower against the gas than experiments do, and was off by 0.38 eV on average (76% of their mean size, or 3.7 decades in a rate at 250 °C), and rev-vdW-DF2 by 0.30 eV (59%). A second check judged r²SCAN+rVV10's mean errors by pass marks that we fixed beforehand. Its measurements are mostly of small molecules, and its desorptions mostly of weakly bound ones, near 200 K. The 55 free-energy barriers to desorption from metals were 22% off, mostly too high, which passes, but is no better than guessing one value for all (rev-vdW-DF2 was 30% off, mostly too low, and misses). Without Au and Ag r²SCAN+rVV10's error is 32%, which would miss. The 31 on bare oxides and graphite were 18% off, which passes (rev-vdW-DF2 was 29% off, and misses). The 20 prefactors of desorption were 1.5 decades off, mostly too high, which only just passes, but is no better than guessing one value for all. The 16 free-energy barriers to a first reaction on metals were 26% off, mostly too low, which misses (rev-vdW-DF2 was 26% off, mostly too low, and misses). The 14 free-energy barriers to a layer's decomposition on metals were 51% off, mostly too high, which misses, and is no better than guessing one value for all (rev-vdW-DF2 was 50% off, and misses). The worst was four times too high, in a perfect layer that left its fragments no free site, and 3 more layers gave no value. The 10 chances that a precursor reacts at a collision were 4.2 decades off, too high in 8, which misses, and is no better than guessing one value for all (rev-vdW-DF2 was 4.0 decades off, too high in 8, and misses). About half of those references are our estimates from the dose that saturates a face, whereas the calculation is for its best site. The 12 chances that H₂ or CH₄ reacts at a collision with a metal were 1.6 decades off, too high in 12, which passes (rev-vdW-DF2 was 1.0 decades off, too high in 10, and passes). The 43 full layers' densities were 27% off, which misses. On metals the outcome was right for 42 of 43 molecules that react on heating, and 18 of 27 that leave whole, which misses. Another 5 of its slowest cases hadn't ended. No rate was checked for a precursor of Mo, Ru or Hf, on a native oxide, or for any precursor on a layer.", "definitions": "Energies are electronic ones, in eV, with no zero-point term. A binding energy, a top and a reaction energy count from the surface and the molecule apart, and are negative where they lie lower. A reaction's top is its highest saddle, or what stands in for one, and its products may lie higher still. Its barrier is that top above the whole molecule's bound state, as it's given. No barrier was searched between that state and the gas or a path's start, so the desorption barrier is taken as the binding's size. A reaction's values are those of the site where its path was followed, and its product may lie lower at another. A table of the fastest reaction's rates takes each method's own fastest at each temperature. But on a layer each reaction's way in from the gas was followed too, and gives the top where it's the harder step. A layer's loss counts from the intact layer, with any co-reactant apart. It's that of one of the better-held molecules, so a weaker one may go sooner, and the last ones later. A method that has no value for it is given r²SCAN+rVV10's in the fates. Those and the uptakes are a freshly dosed layer's, before any co-reactant. A star marks what is bound to the surface, and ·H a molecule or ligand that has taken up a hydrogen.", "rates": {"about": "Rates are by transition-state theory, from each named method's energies on r²SCAN+rVV10's structures, with a value for each temperature. The spread is the range of the methods' logarithms. rev-vdW-DF2 and optB88-vdW are close kin, so their agreement shows little. Gases are ideal, with their translation, rigid rotation, symmetry number and spin. Calculated vibrations are r²SCAN+rVV10's harmonic ones, of the whole molecule and of the surface's light atoms that it engages. A small imaginary one counts as real, and any under 50 cm⁻¹ is raised to that. Estimated vibrations come from a rule of ours, which turns a gas's rigid motions into soft vibrations and is fitted to calculated ones, so their prefactors are only typical ones. On 919 calculated states, most of them outside that fit, it misses the free energy's thermal part by 12% on average (about 13-fold in a rate at 280 °C), and by far more with bulky ligands, so it's shifted to match a like calculated state where there is one. For a bulky precursor that is bonded or reacting on an insulator's layer, that shift instead comes from fits of ours to how tightly its structure is held, made on about 4,000 calculated states. With each face left out in turn, they miss those states' thermal part by 5% on average (about threefold in a rate at 250 °C). They're less sure in the most crowded states, and at a top that is no saddle. On a conductor's layer the same fits are used, and are less sure, since they were made on insulators. They're corrected there by half of their mean miss on the clean face, for that precursor or else for others. Every site is taken to cover 0.2 nm², to match the calculated one, to ignore its neighbours and to trap each molecule that strikes it while it's empty. Desorption follows from that by detailed balance. “At once” marks a constant over kT/h, about 10¹³ s⁻¹, where this theory fails and no spread is given. A reaction's rate is how fast an unreacted site is converted for good, if that were its only reaction. A product can fall back until its by-product leaves, or until a further step uses it up, which is assumed to take a second. Only the time that a site spends unreacted is counted, so a rate can exceed that step's. A layer's group that leaves as a molecule counts as lost only once it's in the gas. An H atom that splits off an arriving molecule on a metal is assumed not to return. The rate includes the wait for a molecule, so it can't exceed the collisions, and methods that all reach that limit may still differ on the barrier. Tunnelling, other conformers and a weakly bound molecule's free gliding are left out, so the spread isn't the whole error. These are single steps on an ideal face, and not rates of growth.", "celsius": [150, 250, 350], "pressures_Pa": {"precursor": 10, "inhibitor": 100, "co-reactant": 100}}, "surfaces": {"Cu(111)": {"is": "bare Cu(111)", "work_function_eV": {"r²SCAN+rVV10": 4.93}}, "HfO₂": {"is": "amorphous HfO₂ with 6.7 OH per nm²", "note": "This is one patch of 1.2 nm² of one glass, whose sites differ from each other and from other patches'.", "slab's_band_edges_from_the_vacuum_eV": {"r²SCAN+rVV10": {"highest_filled": -5.69, "lowest_empty": -1.4}, "HSE06-D3(BJ)": {"highest_filled": -6.39, "lowest_empty": -1.07}}}}, "precursor_on_the_clean_surfaces": {"Cu(111)": {"cell": "0.88 nm², 64 atoms before the gas, 4×4 k-points and 510 eV", "doubts": ["Some of these results are doubtful; see the notes after them."], "whole_molecule": {"held_by": "3 bonds between its N and the face's Cu and 3 bonds between its Hf and the face's Cu", "shortest_distances_Å": {"its N to the face's Cu": 2.24, "its Hf to the face's Cu": 3.09}, "its_most_stretched_bond": "Hf–N, by 4%", "bader_charge_of_the_bound_molecule_e": 0.0, "binding_energy_eV": {"r²SCAN+rVV10": -1.37, "rev-vdW-DF2": -0.8, "optB88-vdW": -1.01, "spread": "0.57 eV (42%)"}, "vibrations": "calculated", "desorption": {"log10_prefactor_per_second_at_250_C": 21.4, "log10_rate_constant_per_second": {"r²SCAN+rVV10": [5.9, 8.9, 10.8], "rev-vdW-DF2": [12.6, "at once", "at once"], "optB88-vdW": [10.1, 12.3, "at once"], "spread": [6.7, null, null]}}}, "fastest_reaction_by_r²SCAN+rVV10_at_250_C": {"equation": "HfCp(NMe₂)₃ → C₁₁H₂₂HfN₃* + H*, by C–H scission", "doubts": ["Some of these results are doubtful; see the notes after them."], "sort": "scission of one of its C–H bonds", "lengths_at_its_top_Å": {"C–H, parting": 1.83}, "bader_charge_of_the_gas's_atoms_at_its_end_e": 0.03, "reaction_energy_eV": {"r²SCAN+rVV10": -0.87, "rev-vdW-DF2": -0.5, "optB88-vdW": -0.7, "spread": "0.37 eV (43%)"}, "vibrations": "calculated", "log10_prefactor_per_second_at_250_C": 15.0, "notes_on_the_results": {"doubts": ["By r²SCAN+rVV10 at 250 °C its H could return within a second, so its rate holds only if that H is carried off."]}}, "other_reactions": [{"equation": "HfCp(NMe₂)₃ → Hf(C₅H₅)(NMe₂)₂* + NMe₂*", "doubts": ["Some of these results are doubtful; see the notes after them."], "r²SCAN+rVV10": {"reaction_energy_eV": -1.3}, "notes_on_the_results": {"doubts": ["At 250 °C its product mostly falls back.", "On its path the molecule comes near its periodic image, so the values include that contact."]}}, {"equation": "HfCp(NMe₂)₃ → Hf(NMe₂)₃* + C₅H₅*", "doubts": ["Some of these results are doubtful; see the notes after them."], "r²SCAN+rVV10": {"reaction_energy_eV": -1.75}, "notes_on_the_results": {"doubts": ["Another proposed path, which might be lower, came to nothing in DFT.", "On its path the molecule comes near its periodic image, so the values include that contact.", "Its reaction energy is that of a lower form of the product, to which no way was calculated."]}}], "notes_on_the_results": {"doubts": ["The bound molecule comes within 2.3 Å of its periodic image, so its energy includes that contact."]}}, "HfO₂": {"cell": "1.19 nm², 105 atoms before the gas, 1×1 k-points and 540 eV", "doubts": ["Some of these results are doubtful; see the notes after them."], "whole_molecule": {"held_by": "1 bond between its Hf and the face's O, 1 bond between its N and the face's Hf and 1 hydrogen bond between its N and the face's H", "shortest_distances_Å": {"its Hf to the face's O": 2.12, "its N to the face's Hf": 2.43, "its N to the face's H": 1.7}, "its_most_stretched_bond": "Hf–N, by 14%", "bader_charge_of_the_bound_molecule_e": 0.07, "binding_energy_eV": {"r²SCAN+rVV10": -1.75, "rev-vdW-DF2": -1.42, "optB88-vdW": -1.76, "HSE06-D3(BJ)": -1.78, "ωB97M-V": -1.88, "spread": "0.46 eV (26%)"}, "vibrations": "calculated"}, "fastest_reaction_by_r²SCAN+rVV10_at_250_C": {"equation": "O–H* + HfCp(NMe₂)₃ → O–Hf(C₅H₅)(NMe₂)₂* + HNMe₂", "doubts": ["Some of these results are doubtful; see the notes after them."], "sort": "exchange of its NMe₂ with the face's O–H", "lengths_at_its_top_Å": {"O–H, parting": 1.12, "H–N, forming": 1.45, "Hf–O, forming": 2.11}, "reaction_energy_with_the_by_product_in_the_gas_eV": {"r²SCAN+rVV10": -1.68, "rev-vdW-DF2": -1.4, "optB88-vdW": -1.63, "HSE06-D3(BJ)": -1.87, "ωB97M-V": -1.83, "spread": "0.47 eV (28%)"}, "the_same_with_the_product_settled_to_a_lower_form_which_the_rates_do_not_use_eV": {"r²SCAN+rVV10": -1.89, "rev-vdW-DF2": -1.62, "optB88-vdW": -1.85, "HSE06-D3(BJ)": -2.09, "ωB97M-V": -2.02, "spread": "0.47 eV (25%)"}, "desorption_barrier_of_the_by_product_eV": {"r²SCAN+rVV10": 0.79, "rev-vdW-DF2": 0.63, "optB88-vdW": 0.79, "HSE06-D3(BJ)": 0.6, "ωB97M-V": 0.87, "spread": "0.27 eV (34%)"}, "vibrations": "calculated", "log10_prefactor_per_second_at_250_C": 12.5, "notes_on_the_results": {"doubts": ["Another proposed path, which might be lower, came to nothing in DFT."]}}, "other_reactions": [{"equation": "HfCp(NMe₂)₃ → Hf(C₅H₅)(NMe₂)₂* + NMe₂*", "doubts": ["Some of these results are doubtful; see the notes after them."], "r²SCAN+rVV10": {"reaction_energy_eV": -1.46}, "notes_on_the_results": {"doubts": ["No barrier was found.", "At 250 °C its product mostly falls back.", "Its path starts from a shallow minimum 1.08 eV above the bound molecule in r²SCAN+rVV10, so a molecule that has settled needs at least that much.", "On its path the molecule comes near its periodic image, so the values include that contact.", "Its reaction energy is that of a lower form of the product, to which no way was calculated."]}}, {"equation": "O–H* + HfCp(NMe₂)₃ → O–Hf(NMe₂)₃* + CpH", "doubts": ["Some of these results are doubtful; see the notes after them."], "r²SCAN+rVV10": {"reaction_energy_with_the_by_product_in_the_gas_eV": -0.36, "the_same_with_the_product_settled_to_a_lower_form_which_the_rates_do_not_use_eV": -1.19}, "notes_on_the_results": {"doubts": ["On its path the molecule comes near its periodic image, so the values include that contact."]}}], "notes_on_the_results": {"doubts": ["The face has rearranged under the bound molecule, in that 1 of its Hf–O bonds parted. The binding includes that, and no barrier to it was searched for."]}}}, "inhibitor_on_the_clean_surfaces": {"Cu(111)": {"cell": "0.88 nm², 64 atoms before the gas, 4×4 k-points and 540 eV", "whole_molecule": {"held_by": "1 bond between its O and the face's Cu", "shortest_distances_Å": {"its O to the face's Cu": 2.18}, "bader_charge_of_the_bound_molecule_e": 0.0, "binding_energy_eV": {"r²SCAN+rVV10": -0.71, "rev-vdW-DF2": -0.52, "optB88-vdW": -0.6, "spread": "0.19 eV (27%)"}, "vibrations": "calculated", "desorption": {"log10_prefactor_per_second_at_250_C": 16.2, "log10_rate_constant_per_second": {"r²SCAN+rVV10": [8.8, 10.2, 11.2], "rev-vdW-DF2": [11.1, 12.1, 12.7], "optB88-vdW": [10.1, 11.3, 12.1], "spread": [2.3, 1.9, 1.5]}}}, "fastest_reaction_by_r²SCAN+rVV10_at_250_C": {"equation": "iPrOH → OiPr* + H*, by O–H scission", "doubts": ["Some of these results are doubtful; see the notes after them."], "sort": "scission of its O–H bond", "lengths_at_its_top_Å": {"O–H, parting": 1.37}, "bader_charge_of_the_gas's_atoms_at_its_end_e": -0.89, "reaction_energy_eV": {"r²SCAN+rVV10": -1.07, "rev-vdW-DF2": -0.6, "optB88-vdW": -0.67, "spread": "0.47 eV (44%)"}, "vibrations": "calculated", "log10_prefactor_per_second_at_250_C": 12.8, "notes_on_the_results": {"doubts": ["By r²SCAN+rVV10 at 250 °C its H could return within a second, so its rate holds only if that H is carried off.", "Its reaction energy is that of a lower form of the product, to which no way was calculated."]}}, "other_reactions": [{"equation": "iPrOH → C₃H₇O* + H*, by C–H scission", "doubts": ["Some of these results are doubtful; see the notes after them."], "r²SCAN+rVV10": {"reaction_energy_eV": 0.12}, "notes_on_the_results": {"doubts": ["Its reaction energy is that of a lower form of the product, to which no way was calculated."]}}]}, "HfO₂": {"cell": "1.19 nm², 105 atoms before the gas, 1×1 k-points and 540 eV", "whole_molecule": {"held_by": "1 bond between its O and the face's Hf and 1 hydrogen bond between its H and the face's O", "shortest_distances_Å": {"its O to the face's Hf": 2.39, "its H to the face's O": 2.1}, "bader_charge_of_the_bound_molecule_e": 0.01, "binding_energy_eV": {"r²SCAN+rVV10": -1.25, "rev-vdW-DF2": -1.05, "optB88-vdW": -1.25, "HSE06-D3(BJ)": -1.26, "ωB97M-V": -1.31, "spread": "0.26 eV (21%)"}, "vibrations": "calculated", "desorption": {"log10_prefactor_per_second_at_250_C": 17.3, "log10_rate_constant_per_second": {"r²SCAN+rVV10": [3.7, 6.3, 8.1], "rev-vdW-DF2": [6.0, 8.2, 9.7], "optB88-vdW": [3.7, 6.3, 8.1], "HSE06-D3(BJ)": [3.6, 6.3, 8.0], "ωB97M-V": [3.0, 5.7, 7.6], "spread": [3.0, 2.5, 2.1]}}}, "fastest_reaction_by_r²SCAN+rVV10_at_250_C": {"equation": "OH* + iPrOH → OiPr* + H₂O", "sort": "condensation of its O–H with the face's O–H group", "lengths_at_its_top_Å": {"O–H, parting": 1.18, "H–O, forming": 1.24, "Hf–O, forming": 2.21}, "desorption_barrier_of_the_by_product_eV": {"r²SCAN+rVV10": 1.0, "rev-vdW-DF2": 0.87, "optB88-vdW": 0.96, "HSE06-D3(BJ)": 0.88, "ωB97M-V": 1.01, "spread": "0.14 eV (14%)"}, "vibrations": "calculated", "log10_prefactor_per_second_at_250_C": 12.8}, "other_reactions": [{"equation": "iPrOH → OiPr* + H*, by O–H scission", "r²SCAN+rVV10": {"reaction_energy_eV": -1.1}, "notes_on_the_results": {"doubts": ["At 250 °C its product mostly falls back."]}}]}}, "inhibitor_layers": {"Cu(111)": {"form": "a layer of C₃H₇O from iPrOH, held by O–Cu bonds (iPrOH → C₃H₇O* + ½ H₂)", "molecules_in_the_cell": 5, "molecules_per_nm2": 3.4, "height_Å": 4.3, "bonds_to_the_face": {"O–Cu": {"for_each_molecule": 3.0, "mean_Å": 2.02}}, "share_of_the_face_hidden_from_above": 0.8, "widest_opening_from_above_Å": 2.2, "widest_opening_with_one_missing_Å": 3.7, "energy_of_adding_the_first_eV": {"r²SCAN+rVV10": -0.74, "rev-vdW-DF2": -0.42, "optB88-vdW": -0.52, "spread": "0.32 eV (43%)"}, "loss_by_heat": {"equation": "C₃H₇O* → C₃H₆O + H*", "reaction_energy_with_the_by_product_in_the_gas_eV": {"r²SCAN+rVV10": 1.11, "rev-vdW-DF2": 0.87, "optB88-vdW": 1.04, "spread": "0.24 eV (22%)"}, "vibrations": "calculated", "log10_rate_per_molecule_per_second": {"r²SCAN+rVV10": [1.7, 4.0, 5.6], "rev-vdW-DF2": [2.4, 4.5, 6.0], "optB88-vdW": [1.7, 4.0, 5.6], "spread": [0.7, 0.5, 0.4]}}, "loss_by_H₂O": {"equation": "C₃H₇O* + H₂O → iPrOH + OH*", "note": "In r²SCAN+rVV10 its top is crossed far faster than this, and the rate is set by the escape of what leaves.", "reaction_energy_with_the_by_product_adsorbed_eV": {"r²SCAN+rVV10": -0.36, "rev-vdW-DF2": -0.27, "optB88-vdW": -0.31, "spread": "0.09 eV (25%)"}, "reaction_energy_with_the_by_product_in_the_gas_eV": {"r²SCAN+rVV10": 0.53, "rev-vdW-DF2": 0.46, "optB88-vdW": 0.58, "spread": "0.12 eV (23%)"}, "vibrations": "calculated", "log10_rate_per_molecule_per_second": {"r²SCAN+rVV10": [1.1, 2.3, 3.0], "rev-vdW-DF2": [2.0, 3.0, 3.5], "optB88-vdW": [0.6, 1.9, 2.7], "spread": [1.4, 1.1, 0.8]}}}, "HfO₂": {"form": "a layer of C₃H₇O from iPrOH, held by O–Hf bonds, in place of some of the face's OH (iPrOH + OH* → C₃H₇O* + H₂O)", "molecules_in_the_cell": 6, "molecules_per_nm2": 5.0, "height_Å": 2.8, "bonds_to_the_face": {"O–Hf": {"for_each_molecule": 1.7, "mean_Å": 2.15}}, "share_of_the_face_hidden_from_above": 0.91, "widest_opening_from_above_Å": 1.8, "widest_opening_with_one_missing_Å": 1.9, "face's_protons_left_in_the_cell": {"O–H": 2}, "energy_of_adding_the_first_eV": {"r²SCAN+rVV10": -0.2, "rev-vdW-DF2": -0.16, "optB88-vdW": -0.26, "HSE06-D3(BJ)": -0.26, "ωB97M-V": -0.23, "spread": "0.10 eV (50%)"}, "loss_by_heat": {"equation": "C₃H₇O* + H* → iPrOH", "doubts": ["Some of these results are doubtful; see the notes after them."], "reaction_energy_with_the_by_product_in_the_gas_eV": {"r²SCAN+rVV10": 1.19, "rev-vdW-DF2": 0.93, "optB88-vdW": 1.13, "HSE06-D3(BJ)": 1.14, "ωB97M-V": 1.26, "spread": "0.33 eV (28%)"}, "vibrations": "calculated", "log10_rate_per_molecule_per_second": {"r²SCAN+rVV10": [4.9, 7.5, 9.0], "rev-vdW-DF2": [7.9, 9.4, 10.1], "optB88-vdW": [5.5, 7.9, 9.4], "HSE06-D3(BJ)": [5.5, 7.8, 9.1], "ωB97M-V": [4.1, 6.8, 8.4], "spread": [2.6, 1.7]}, "notes_on_the_results": {"doubts": ["The step C₃H₇O* + H* → iPrOH uses up a cell's 2 remaining acidic H, so by itself it can take at most 2 of its 6 molecules, and only thins the layer.", "The layer is crowded, in that its weakest molecule gains 0.6 eV less than a lone one in r²SCAN+rVV10. Any one molecule's loss can relieve that, so a fast loss may only thin the layer."]}}, "loss_by_H₂O": {"equation": "C₃H₇O* + H₂O → iPrOH + OH*", "doubts": ["Where a top has no imaginary vibration, its softest one is taken as the reaction's.", "Some of these results are doubtful; see the notes after them."], "reaction_energy_with_the_by_product_in_the_gas_eV": {"r²SCAN+rVV10": 0.09, "rev-vdW-DF2": 0.06, "optB88-vdW": 0.22, "HSE06-D3(BJ)": 0.15, "ωB97M-V": 0.22, "spread": "0.16 eV"}, "vibrations": "calculated", "log10_rate_per_molecule_per_second": {"r²SCAN+rVV10": [1.5, 1.6, 1.7], "rev-vdW-DF2": [-0.3, 0.1, 0.5], "optB88-vdW": [0.6, 0.9, 1.1], "HSE06-D3(BJ)": [-0.4, 0.0, 0.4], "ωB97M-V": [1.2, 1.3, 1.5], "spread": [1.9, 1.6, 1.3]}, "notes_on_the_results": {"doubts": ["Its top has no imaginary vibration among the atoms that were moved, so it's very flat, or needs more of the face to move.", "The layer is crowded, in that its weakest molecule gains 0.6 eV less than a lone one in r²SCAN+rVV10. Any one molecule's loss can relieve that, so a fast loss may only thin the layer."]}}, "notes_on_the_results": {"doubts": ["At 200 °C, with the inhibitor at 100 Pa and what it gives off at 0.1 Pa, this layer's free energy is about 0.2 eV a cell above that of a layer of 5 molecules, by r²SCAN+rVV10 and a lone molecule's thermal terms. So it would fill only with more of the inhibitor, or less of that gas."]}}}, "precursor_on_a_full_layer": {"Cu(111)": {"note": "These take the layer as given, though r²SCAN+rVV10 doesn't show it to stay at 150 or 250 or 350 °C.", "cell": "1.48 nm², with 163 atoms in the slab and its layer, 2×2 k-points and a cutoff of 540 eV", "not_searched": ["The clean face's reaction HfCp(NMe₂)₃ → Hf(NMe₂)₃* + C₅H₅* wasn't searched here."], "whole_molecule": {"held_by": "no bond or hydrogen bond, going by distances", "shortest_distances_Å": {"its Hf to an inhibitor's H": 3.01}, "height_of_its_Hf_above_the_undisturbed_layer's_highest_heavy_atom_Å": 3.9, "bader_charge_of_the_bound_molecule_e": 0.01, "binding_energy_eV": {"r²SCAN+rVV10": -0.66, "rev-vdW-DF2": -0.58, "optB88-vdW": -0.87, "spread": "0.29 eV (44%)"}, "vibrations": "estimated", "desorption": {"log10_rate_constant_per_second": {"r²SCAN+rVV10": [12.5, "at once", "at once"], "rev-vdW-DF2": ["at once", "at once", "at once"], "optB88-vdW": [10.1, 11.9, 13.0]}}}, "fastest_reaction_by_r²SCAN+rVV10_at_250_C": {"equation": "HfCp(NMe₂)₃ → C₁₁H₂₂HfN₃* + H*, by C–H scission", "doubts": ["Some of these results are doubtful; see the notes after them."], "sort": "scission of one of its C–H bonds", "lengths_at_its_top_Å": {"C–H, parting": 2.01}, "reaction_energy_eV": {"r²SCAN+rVV10": 0.39, "rev-vdW-DF2": 0.55, "optB88-vdW": 0.27, "spread": "0.28 eV (72%)"}, "vibrations": "estimated", "log10_prefactor_per_second_at_250_C": 12.2, "notes_on_the_results": {"doubts": ["By r²SCAN+rVV10 at 250 °C its H could return within a second, so its rate holds only if that H is carried off.", "Its product has a HfC₁₁H₂₂N₃ with no bond to the face or the layer. Whether that would stay wasn't calculated.", "The search moved inhibitors by up to 2.5 Å across the face, and the energies include that. No barrier to those moves was calculated, so the layer may block more than this shows."]}}, "other_reactions": [{"equation": "HfCp(NMe₂)₃ → Hf(C₅H₅)(NMe₂)₂* + NMe₂*", "doubts": ["Some of these results are doubtful; see the notes after them."], "r²SCAN+rVV10": {"reaction_energy_eV": 1.34}, "notes_on_the_results": {"doubts": ["At 250 °C its product mostly falls back.", "The search moved inhibitors by up to 1.7 Å across the face, and the energies include that. No barrier to those moves was calculated, so the layer may block more than this shows."]}}, {"equation": "[C₃H₇O]* + HfCp(NMe₂)₃ → NMe₂* + [C₃H₇O]Hf(C₅H₅)(NMe₂)₂, where the inhibitor's group is in square brackets", "doubts": ["Some of these results are doubtful; see the notes after them."], "r²SCAN+rVV10": {"reaction_energy_with_the_by_product_in_the_gas_eV": -0.26}, "notes_on_the_results": {"doubts": ["Its saddle wasn't followed down to the reactants and the products.", "The surface without what leaves was built afresh from the undisturbed layer, which gave a lower form than the search's own. No path to that form was searched."]}}]}, "HfO₂": {"note": "These take the layer as given, though r²SCAN+rVV10 doesn't show it to stay at 150 or 250 or 350 °C.", "cell": "1.19 nm², with 159 atoms in the slab and its layer, 1×1 k-points and a cutoff of 540 eV", "not_searched": ["The clean face's reaction O–H* + HfCp(NMe₂)₃ → O–Hf(NMe₂)₃* + CpH wasn't searched here.", "The clean face's reaction HfCp(NMe₂)₃ → Hf(C₅H₅)(NMe₂)₂* + NMe₂* wasn't searched here."], "whole_molecule": {"held_by": "no bond or hydrogen bond, going by distances", "shortest_distances_Å": {"its H to an inhibitor's H": 2.25}, "height_of_its_Hf_above_the_undisturbed_layer's_highest_heavy_atom_Å": 2.1, "bader_charge_of_the_bound_molecule_e": 0.01, "binding_energy_eV": {"r²SCAN+rVV10": -0.77, "rev-vdW-DF2": -0.69, "optB88-vdW": -1.03, "HSE06-D3(BJ)": -0.81, "ωB97M-V": -0.89, "spread": "0.34 eV (44%)"}, "vibrations": "estimated", "desorption": {"log10_prefactor_per_second_at_250_C": 19.1, "log10_rate_constant_per_second": {"r²SCAN+rVV10": [11.3, 12.8, "at once"], "rev-vdW-DF2": [12.2, "at once", "at once"], "optB88-vdW": [8.1, 10.2, 11.6], "HSE06-D3(BJ)": [10.8, 12.4, "at once"], "ωB97M-V": [9.8, 11.6, 12.8], "spread": [4.1, null, null]}}}}}, "precursor_on_a_layer_with_one_molecule_missing": {"HfO₂": {"note": "These take the layer as given, though r²SCAN+rVV10 doesn't show it to stay at 150 or 250 or 350 °C.", "cell": "1.19 nm², with 150 atoms in the slab and its layer, 1×1 k-points and a cutoff of 540 eV", "not_searched": ["The clean face's reaction O–H* + HfCp(NMe₂)₃ → O–Hf(NMe₂)₃* + CpH wasn't searched here.", "The clean face's reaction HfCp(NMe₂)₃ → Hf(C₅H₅)(NMe₂)₂* + NMe₂* wasn't searched here."], "whole_molecule": {"held_by": "no bond or hydrogen bond, going by distances", "shortest_distances_Å": {"its H to an inhibitor's H": 2.09}, "height_of_its_Hf_above_the_undisturbed_layer's_highest_heavy_atom_Å": 2.1, "bader_charge_of_the_bound_molecule_e": 0.01, "binding_energy_eV": {"r²SCAN+rVV10": -0.69, "rev-vdW-DF2": -0.63, "optB88-vdW": -0.95, "HSE06-D3(BJ)": -0.75, "ωB97M-V": -0.81, "spread": "0.32 eV (46%)"}, "vibrations": "estimated", "desorption": {"log10_rate_constant_per_second": {"r²SCAN+rVV10": [12.2, "at once", "at once"], "rev-vdW-DF2": ["at once", "at once", "at once"], "optB88-vdW": [9.1, 11.0, 12.3], "HSE06-D3(BJ)": [11.5, 12.9, "at once"], "ωB97M-V": [10.8, 12.4, "at once"]}}}}}, "comparison": {"about": "These are calculated steps on ideal slabs, and no forecast of whether or where a film grows, even where the methods agree. A rule that we built on such steps called 22 of 50 published cases of selective deposition rightly (44%), where always saying “no selectivity” gets 25. What follows comes from the same states as the rates above. The precursor's uptake is how often an empty site gains it for at least a second. Where the bound molecule stays that long, every collision is assumed to count, less any that a calculated saddle before that state turns back. Otherwise it's the collisions times the chance of its likeliest reaction that leaves its central atom there. It has a range where a product can fall back or carry that atom off, or where the whole molecule, if it ignored its neighbours, would fill most sites but leaves within a second, as the further step that uses that state up takes a second or no time. Where r²SCAN+rVV10 has a by-product leave within that second, its calculated exit is the further step, and gives no range. By our own criterion the inhibitor stays where a lone molecule takes the layer's form within 100 s at 100 Pa, and then can't return to the gas within a second. A form that loses an H to a metal, or an acidic one to a bare metallic nitride's N or a metal's adsorbed O (whose hop to the metal is assumed), stays instead unless it's over 0.2 eV uphill in free energy, with that H adsorbed or gone as H₂ at 0.1 Pa, and always where we lack the H's energy. The layer is then taken to be complete, unless heat removes one of its molecules, or takes one over the top of a scission on a metal (other than a β hydrogen's), within a second, which may only thin it, and the precursor then has no rate. Nor has it where a form that wouldn't last crosses such a top, or loses one of two fragments other than H, sooner than it returns to the gas. Otherwise, where no form stays the surface is taken to be clean, though a few molecules may still break there, and where only another form does, whose layer wasn't calculated, the precursor has no rate. A layer is full by our own cut-off on what a further molecule gains, and a missing molecule's site is as it was before the inhibitor came. Further bonds, cross-links and reactions of a molecule's leftover ligands are left out, and only a few sorts of loss were searched. A form that has given off a by-product is assumed not to return, though on a hydroxylated oxide it might, by taking a neighbouring OH's proton.", "the_inhibitor's_fate": {"Cu(111)": {"r²SCAN+rVV10": ["thins or decomposes", "thins or decomposes", "thins or decomposes"], "rev-vdW-DF2": ["reacts too slowly to stay", "reacts too slowly to stay", "doesn't stay"], "optB88-vdW": ["reacts too slowly to stay", "reacts too slowly to stay", "thins or decomposes"]}, "HfO₂": {"r²SCAN+rVV10": ["is thinned by heat", "is thinned by heat", "is thinned by heat"], "rev-vdW-DF2": ["is thinned by heat", "is thinned by heat", "is thinned by heat"], "optB88-vdW": ["is thinned by heat", "is thinned by heat", "is thinned by heat"], "HSE06-D3(BJ)": ["is thinned by heat", "is thinned by heat", "is thinned by heat"], "ωB97M-V": ["is thinned by heat", "is thinned by heat", "is thinned by heat"]}}, "log10_of_the_precursor's_uptake_on_Cu(111)_over_that_on_HfO₂": {"without the inhibitor": {"r²SCAN+rVV10": [0.0, -0.1, -0.8], "rev-vdW-DF2": [-1.6, -2.5, -2.8], "optB88-vdW": [-0.1, -0.8, -1.6], "spread": [1.6, 2.4, 2.0]}}, "at_250_C": {"the inhibitor": "By r²SCAN+rVV10, on Cu(111) the inhibitor thins or decomposes, and on HfO₂ it is thinned by heat. On Cu(111) the layer's form lasts only if the H that it loses is carried off. On Cu(111) heat removes a better-held molecule of the layer in about 10^-4 s (C₃H₇O* → C₃H₆O + H*, +1.1 eV). What that leaves can differ from the calculated gap. On Cu(111) H₂O removes a better-held molecule of the layer in about 10^-2 s (C₃H₇O* + H₂O → iPrOH + OH*, +0.5 eV). What that leaves can differ from the calculated gap. On HfO₂ heat removes a better-held molecule of the layer in about 10^-7 s (C₃H₇O* + H* → iPrOH, +1.2 eV), but that uses up the acidic H, and so only thins it. What that leaves can differ from the calculated gap. On HfO₂ H₂O removes a better-held molecule of the layer in very roughly 10^-2 s (C₃H₇O* + H₂O → iPrOH + OH*, +0.1 eV), which may only thin it, as it's crowded. What that leaves can differ from the calculated gap. By rev-vdW-DF2 and optB88-vdW, on Cu(111) it reacts too slowly to stay.", "without the inhibitor": "By r²SCAN+rVV10, on Cu(111) the precursor is taken up by reacting (HfCp(NMe₂)₃ → C₁₁H₂₂HfN₃* + H*, by C–H scission), at about 10^4 s⁻¹. On Cu(111) that holds only if the H that it loses doesn't return, which is unlikely unless it reacts further, as the step is uphill in free energy even with that H gone as H₂. On HfO₂ the precursor is taken up by reacting (O–H* + HfCp(NMe₂)₃ → O–Hf(C₅H₅)(NMe₂)₂* + HNMe₂), at about 10^4 s⁻¹. Its calculated uptake is within tenfold on the two by r²SCAN+rVV10 and optB88-vdW, but at least tenfold faster on HfO₂ by rev-vdW-DF2. It's over 1 s⁻¹ on both by all 3 methods."}}, "run_times": {"about": "Measured hours of all the calculations that this pair draws on, most of which other records share. A card is a GPU.", "programs": ["dft", "dft", "PET-MAD-S 1.6.0", "dft-python", "simple-dftd3 1.7"], "r²SCAN+rVV10": {"core_hours": 3301.08, "card_hours": 0.13}, "rev-vdW-DF2": {"core_hours": 356.19}, "optB88-vdW": {"core_hours": 283.1}, "HSE06-D3(BJ)": {"core_hours": 166.29, "card_hours": 0.12}, "ωB97M-V": {"core_hours": 519.61, "card_hours": 0.27}, "searches, and other runs": {"core_hours": 1335.02, "card_hours": 0.38}}}